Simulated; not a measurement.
{"formula": "La6Si2ON", "space_group": "Fm-3m", "property": "Bader charges", "method": {"name": "r²SCAN, with Bader's analysis of the density", "program": "our DFT code", "known_error": "In our tests on over 100 crystals, our DFT code's and VASP's mean charges of an element differed by 0.01 e in the median, and by about 0.3 e at most, in perchlorates, where our DFT code's match a calculation with all the electrons."}, "notes": ["A Bader charge is not an oxidation state: in a salt it's usually smaller, and in an alloy it also counts how the atoms share the space.", "Our own script averages the atoms' charges, and gives any maximum of the density on a bond between two like atoms of a non-metal or metalloid to those atoms.", "Electrons between the atoms, as in an electride, count as an atom's unless the density has a maximum there."], "values": {"mean_charges_e": {"La": 1.23, "Si": -2.01, "O": -1.48, "N": -1.86}, "mean_basin_volumes_Å3": {"La": 24.2, "Si": 38.7, "O": 11.9, "N": 13.3}}, "structure": {"cell": {"a": 9.969}, "sites": [["La", "24e", 0.2516, 0, 0], ["Si", "8c", 0.25, 0.25, 0.25], ["O", "4a", 0, 0, 0], ["N", "4b", 0.5, 0.5, 0.5]], "relaxed_in": "r²SCAN", "starting_structure": "a calculated one from the Alexandria database"}, "ground_state": {"method": "r²SCAN", "program": "our DFT code", "energy_above_hull_meV_per_atom": 85, "magnetic_order": "none"}, "run_times": {"this_property": ["Our DFT code, r²SCAN single point with Bader charges (10 atoms, 7×7×7 k-mesh): 14 s on 4 vCPUs (Intel Xeon)."]}}